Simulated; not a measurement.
{"formula": "HfH2Te", "space_group": "R3m", "property": "refractive index and optical absorption", "method": {"name": "r²SCAN by independent particles, moved to HSE06's gap, without excitons, local fields, phonons or spin–orbit coupling", "program": "dft", "known_error": "In our tests on 54 crystals with direct gaps over 1.2 eV, it missed the refractive index measured below the gap by 3% on average, while Abbe numbers were about a quarter too high, and absorption near the edge was often only half the measured."}, "notes": ["If p, d or f levels of Te form a band edge, spin–orbit coupling mixes them, which can shrink the spread between polarisations.", "Coordinates of k are in the reciprocal axes of the conventional cell.", "The remaining notes are on the crystal's structure and ground state.", "With spin–orbit coupling a gap in r²SCAN is usually too narrow, so it needn't be nearer the real one than the gap without."], "caution": "Some of these results are doubtful; see the notes after them.", "values": {"refractive_index_at_long_wavelengths": 3.95, "electronic_permittivity": 15.6, "refractive_index_at_589_nm": 3.78, "refractive_index_at_589_nm_by_polarisation": {"across c": 3.54, "along c": 4.44}, "birefringence_at_long_wavelengths": 0.569, "birefringence_at_589_nm": 0.903, "abbe_number": null, "onset_of_direct_absorption_at_1_per_μm_eV": 1.32, "onset_above_band_gap_eV": 0.52, "onset_of_direct_absorption_at_10_per_μm_eV": 1.36, "direct_absorption_at_589_nm_per_μm": 32, "efficiency_of_an_ideal_solar_cell_0.5_μm_thick_by_direct_absorption_percent": 16.7}, "structure": {"cell": {"a": 3.581, "c": 14.941}, "sites": [["Hf", "3a", 0, 0, 0], ["H", "3a", 0, 0, 0.3179], ["H", "3a", 0, 0, 0.6195], ["Te", "3a", 0, 0, 0.8]], "relaxed_in": "r²SCAN", "starting_structure": "a calculated one from the Alexandria database"}, "ground_state": {"method": "r²SCAN", "program": "dft", "energy_above_hull_meV_per_atom": 0, "magnetic_order": "none"}, "notes_on_the_results": {"notes": ["Every transition is moved up by 0.30 eV, which makes the least direct gap 1.32 eV, as in HSE06. The band gap in HSE06 is 0.81 eV, and without phonons nothing is absorbed between the two.", "The transition across r²SCAN's least direct gap, at a point near k = (0.06, 0, 0.6), is allowed: its Kane energy 2|p|²/m is 3.22 eV, as a mean over polarisations (4.8 across c and 0.00 along c).", "Some polarisation reaches 1 per μm at 1.32 eV, and at 1.46 eV all of them do, a spread of 0.14 eV. By axis, it is first reached at 1.32 eV across c and 1.46 eV along c.", "Up to 8 eV, the mean ε₂, smoothed by 0.1 eV, has peaks of 18 at 1.6 eV, 14 at 4.5 eV and 13 at 5.3 eV.", "Light of 589 nm lies above the direct gap, so the index there is the real part of a complex one, which we haven't tested and which can change fast with the wavelength. The mean index doesn't rise from 656 nm to 486, where it is 3.57 and 3.06, so it has no Abbe number.", "Sunlight (AM1.5G) offers 54.0 mA/cm² above the band gap of 0.81 eV, of which a film 500 nm thick on a mirror, with no reflection at its front, absorbs 35.4 by direct transitions. With only the radiative loss of a perfect absorber with that gap, a film's efficiency would be 16.7%. With so indirect a gap a real film also absorbs with a phonon's help, as silicon does, and could be far more efficient.", "Spin–orbit coupling, which is left out, narrows the least direct gap by 0.10 eV, and may move the onsets by as much.", "The onsets share the error of HSE06's gap. In our tests on 27 semiconductors to which it gave under 1 eV, HSE06 missed the measured gap by 0.2 eV on average.", "The remaining notes are on the crystal's structure and ground state.", "Without spin–orbit coupling, a narrow gap in r²SCAN of a compound of Sb, Te, Hg or Tl can be too wide as well as too narrow."]}, "run_times": {"this_property": ["HSE06 single point with band energies (4 atoms, 320 k-points, bands at 6 k-points): 25 s on 16 vCPUs (Intel Xeon).", "r²SCAN single point with independent-particle optics (4 atoms, 675 k-points, 40 bands, k·p interpolation between the k-points): 23 s on 4 vCPUs (Intel Xeon).", "r²SCAN single point with independent-particle optics (4 atoms, 675 k-points, 1 k-point for the optics, 11 empty bands): 11 s on 4 vCPUs (Intel Xeon).", "Together these used 8.9 vCPU-minutes."]}}